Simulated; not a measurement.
{"formula": "WSe2", "space_group": "P6_3/mmc", "property": "the optical frequencies, with the atoms that move in each", "method": {"name": "lattice dynamics at Γ, starting from the crystal as relaxed in r²SCAN-L", "program": "VASP 6.6.1", "run_in": "r²SCAN-L", "as_run": ["VASP calculated the vibrations at Γ from displacements in r²SCAN-L, for the relaxed crystal."], "in_general": "The harmonic frequencies at the zone centre of the primitive cell are calculated in the ground state's own method and magnetic order, for a metal or an insulator. They leave out the longitudinal shift, anharmonicity and the rest of the zone, so they can't show that a crystal is stable. Against 15 or more crystals' measurements, r²SCAN's and HSE06's highest frequency was typically 2 or 3% off, more if soft. Our DFT code gives the force constants, or VASP the forces on displaced atoms, from which our own scripts take them. The scripts impose the crystal's symmetry and the acoustic sum rule, and find the modes."}, "notes": ["VASP calculated the vibrations at Γ from displacements in r²SCAN-L, for the relaxed crystal."], "caution": "Some of these results are doubtful; see the notes after them.", "values": {"lowest_optical_vibration_at_Γ_in_cm⁻¹": 15, "highest_vibration_at_Γ_without_the_longitudinal_shift_in_cm⁻¹": 300}, "structure": {"cell": {"a": 3.327, "c": 13.711}, "sites": [["W", "2c", "1/3", "2/3", 0.25], ["Se", "4f", "1/3", "2/3", 0.6281]], "relaxed_in": "r²SCAN-L", "starting_structure": "a measured one from the Crystallography Open Database"}, "notes_on_the_results": {"notes": ["Optical vibrations at Γ in cm⁻¹, each with the element that has the largest share of its kinetic energy: 15 (×2, 54% W), 23 (54% W), 169 (×2, 100% Se), 170 (×2, 100% Se), 239 (×2, 54% Se), 239 (×2, 54% Se), 244 (100% Se), 245 (100% Se), 300 (54% Se), 300 (54% Se). In a polar crystal these are the transverse frequencies.", "The lowest frequency is too near zero to tell whether the crystal would distort, since for such a vibration a real one under 20 cm⁻¹ can't be told from an imaginary one.", "Each element's frequency in cm⁻¹, if one of its atoms moved in every primitive cell, all in step, with the other atoms held, as a root mean square over sites and directions: W 177 and Se 195. That leaves out the forces between an atom and its own copies, the nearest 3.3 Å away, so an atom that moved alone could be far faster. The root mean square of all the frequencies at Γ, with the three acoustic ones as zero, is 189 cm⁻¹."], "on_the_method": {"caveats": ["The lowest frequency is too near zero to tell whether the crystal would distort, since for such a vibration a real one under 20 cm⁻¹ can't be told from an imaginary one."]}}, "run_times": {"this_calculation": ["VASP, r²SCAN-L forces in one displaced cell for Γ phonons, 8 runs (6 atoms): from 96 s (300 k-points) to 7.0 min (900 k-points) on 16 vCPUs, summing to 33 min."]}}